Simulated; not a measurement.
{"formula": "MgNi2Sn", "space_group": "P6_3/mmc", "property": "Mössbauer parameters", "of": {"nucleus": "119Sn"}, "method": {"name": "r²SCAN", "program": "dft", "known_error": "In our tests its isomer shifts missed 27 measured ones by 0.12 mm/s on average, and its splittings were typically a quarter off, and too large for tin(II)."}, "notes": ["The parameters are for atoms at rest. Velocities are for the γ ray of 23.87 keV. The splitting has the sign of eQVzz, for the excited level's tabulated quadrupole moment Q of −132 mb (Stone, IAEA, INDC(NDS)-0833, 2021).", "The isomer shift is against CaSnO₃ or SnO₂, from the density at the nucleus by a straight line that is fitted to the measured shifts of 27 sites. How well it ranks similar crystals hasn't been tested.", "Spin–orbit coupling is left out, which can move the gradients at and beside Sn. In our tests it moved some heavy elements' by next to nothing, and Bi's in Bi₂Se₃ by over half."], "structure": {"cell": {"a": 4.259, "c": 7.558}, "sites": [["Mg", "2a", 0, 0, 0], ["Ni", "4f", "1/3", "2/3", 0.5899], ["Sn", "2c", "1/3", "2/3", 0.25]], "relaxed_in": "r²SCAN", "starting_structure": "a calculated one from the Open Quantum Materials Database"}, "values": {"sites": {"Sn": {"isomer_shift_mm_per_s": 1.38, "quadrupole_splitting_mm_per_s": 1.04, "Vzz_1e21_V_per_m2": -12.6, "asymmetry": 0, "Vzz_axis": "along c (towards a neighbouring Ni)"}}}, "ground_state": {"method": "r²SCAN", "program": "dft", "energy_above_hull_meV_per_atom": 11, "magnetic_order": "none"}, "notes_on_the_results": {"notes": ["By Löwdin's projections, Sn's valence shell holds 1.53 s and 3.53 p electrons, of which the p orbital along the axis of Vzz holds 1.25 electrons, and the two across it 1.14 each on average. These counts move charge from anions to cations, so they compare only between sites with like neighbours, and to about 0.03 electron. In our tests an imbalance of under 0.2 electron followed the gradient poorly. In a few test crystals an s electron was worth about +3.6 mm/s of shift, and a p electron −0.4."]}, "run_times": {"this_property": ["r²SCAN single point with electric field gradients (8 atoms, 3,971 k-points): 14 s on 16 vCPUs (AMD EPYC).", "r²SCAN single point with electric field gradients (8 atoms, 2,025 k-points): 25 s on 4 vCPUs (AMD EPYC).", "r²SCAN single point (8 atoms, 1,008 k-points): 23 s on 4 vCPUs (AMD EPYC).", "Together these used 6.9 vCPU-minutes."]}}